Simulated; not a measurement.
{"series": "the reactions of one O vacancy (at O80, a vacancy of O) in a stack of amorphous HfO₂ on amorphous SiO₂, by the reagent", "what_changes": "the reagent", "about": "These values are gathered from the members' own records, and the series may have further members that aren't given here. A pair of members is compared in the methods that have both. The methods disagree on it if two put it in opposite orders, each by more than any stated margin, and it's otherwise too close to tell if one is within that margin. Signs are counted likewise. A percentage is null where the mean size is within the margin. Agreement between methods doesn't show that they're right.", "quantities": [{"quantity": "the barrier from the start, in eV", "methods_and_checks": [{"for": ["H that leaves", "a proton that strips its H"], "about": "Plane-wave PAW DFT, with waves that fade out about a cutoff of 510 eV and end at 561, the one k-point (¼, ¼, ¼) and 0.01 eV of Gaussian smearing. A learned potential proposed each route, and r²SCAN and HSE06 each relaxed its ends and its elastic band, unless a member's note says otherwise. The other hybrids are single points on HSE06's path, and the other functionals on r²SCAN's. Each member has its own lowest route, so the partner atoms can differ, as well as what the series changes. A route has a start and an end. Each is this route's own local minimum, with the reactants or the products side by side, and their lowest form can lie well under it. Against 10 measured activation energies of H₂'s reaction with dangling bonds and of the H's loss, with zero-point terms, HSE06 was 0.35 eV off on average (16% of their size). That missed our marks, but beat predicting no change between like cases. The others' mean misses were: HISS 0.36 eV (17%), r²SCAN 0.39 eV (18%). At the Si and Ge of a channel, its barriers counted from H₂ in the gas were on average 0.33 eV too low (21%), and its energies to free an H atom 0.48 eV too high (18%). Some of the measured barriers count from H₂ dissolved in the oxide, which could move that first error by 0.1 eV (6%) either way. Those are all in Si, SiGe, SiC or SiO₂, and no other material's, passivant's or step's energy was checked."}, {"for": ["H₂"], "about": "Plane-wave PAW DFT, with waves that fade out about a cutoff of 510 eV and end at 561, the one k-point (¼, ¼, ¼) and 0.01 eV of Gaussian smearing. A learned potential proposed each route, and r²SCAN and HSE06 each relaxed its ends and its elastic band, unless a member's note says otherwise. The other hybrids are single points on HSE06's path, and the other functionals on r²SCAN's. Each member has its own lowest route, so the partner atoms can differ, as well as what the series changes. A route has a start and an end. Each is this route's own local minimum, with the reactants or the products side by side, and their lowest form can lie well under it. A site alone was relaxed once from the clean stack's structure, with no search for lower forms. Against 10 measured activation energies of H₂'s reaction with dangling bonds and of the H's loss, with zero-point terms, HSE06 was 0.35 eV off on average (16% of their size). That missed our marks, but beat predicting no change between like cases. The others' mean misses were: HISS 0.36 eV (17%), r²SCAN 0.39 eV (18%). At the Si and Ge of a channel, its barriers counted from H₂ in the gas were on average 0.33 eV too low (21%), and its energies to free an H atom 0.48 eV too high (18%). Some of the measured barriers count from H₂ dissolved in the oxide, which could move that first error by 0.1 eV (6%) either way. Those are all in Si, SiGe, SiC or SiO₂, and no other material's, passivant's or step's energy was checked."}], "members": [{"member": "H that leaves", "note": "The step is H in the O vacancy → the vacancy + H on a nearby anion, in a cell of charge +1.", "HSE06": 3.09, "HISS": 3.34, "r²SCAN": 3.21}, {"member": "H₂", "note": "The step is the O vacancy + H₂ → 2 H on its cations. In HSE06 the program warned that an end may lie above its minimum, which would make the barrier from it too low. In HSE06 the path from the start has to climb at least 0.50 eV out of a well past the top, which is more than its barrier. So no rate is given that way. In HSE06 the path passes a well of at least 0.50 eV, so it is more than one step, and only one of its tops was climbed. In HSE06 the path dips at least 0.13 eV under its end on that side of the top, so the barrier from that dip is higher.", "HSE06": 0.2, "HISS": 0.22, "r²SCAN": 0.12, "r²SCAN+rVV10": 0.13, "RPBE": 0.19}, {"member": "a proton that strips its H", "note": "The step is H in the O vacancy + H on a nearby anion → the vacancy + H₂, in a cell of charge +2.", "HSE06": 1.26, "HISS": 1.42, "r²SCAN": 1.14}], "agreement": {"margin": 0.05, "all methods": {"on_each_member's_sign": {"agree": 3, "disagree": 0}, "on_each_pair's_order": {"agree": 3, "disagree": 0}}, "HISS against HSE06": {"on_each_member's_sign": {"agree": 3, "disagree": 0}, "on_each_pair's_order": {"agree": 3, "disagree": 0}, "mean_difference": 0.143, "mean_absolute_difference_as_percent_of_the_mean_size": 9.5, "mean_absolute_difference_in_changes_between_members_as_percent_of_their_mean_size": 8.0}, "r²SCAN against HSE06": {"on_each_member's_sign": {"agree": 3, "disagree": 0}, "on_each_pair's_order": {"agree": 3, "disagree": 0}, "mean_difference": -0.0267, "mean_absolute_difference_as_percent_of_the_mean_size": 7.0, "mean_absolute_difference_in_changes_between_members_as_percent_of_their_mean_size": 8.3}}}, {"quantity": "the reverse barrier, in eV", "methods_and_checks": [{"for": ["H that leaves", "a proton that strips its H"], "about": "Plane-wave PAW DFT, with waves that fade out about a cutoff of 510 eV and end at 561, the one k-point (¼, ¼, ¼) and 0.01 eV of Gaussian smearing. A learned potential proposed each route, and r²SCAN and HSE06 each relaxed its ends and its elastic band, unless a member's note says otherwise. The other hybrids are single points on HSE06's path, and the other functionals on r²SCAN's. Each member has its own lowest route, so the partner atoms can differ, as well as what the series changes. A route has a start and an end. Each is this route's own local minimum, with the reactants or the products side by side, and their lowest form can lie well under it. Against 10 measured activation energies of H₂'s reaction with dangling bonds and of the H's loss, with zero-point terms, HSE06 was 0.35 eV off on average (16% of their size). That missed our marks, but beat predicting no change between like cases. The others' mean misses were: HISS 0.36 eV (17%), r²SCAN 0.39 eV (18%). At the Si and Ge of a channel, its barriers counted from H₂ in the gas were on average 0.33 eV too low (21%), and its energies to free an H atom 0.48 eV too high (18%). Some of the measured barriers count from H₂ dissolved in the oxide, which could move that first error by 0.1 eV (6%) either way. Those are all in Si, SiGe, SiC or SiO₂, and no other material's, passivant's or step's energy was checked."}, {"for": ["H₂"], "about": "Plane-wave PAW DFT, with waves that fade out about a cutoff of 510 eV and end at 561, the one k-point (¼, ¼, ¼) and 0.01 eV of Gaussian smearing. A learned potential proposed each route, and r²SCAN and HSE06 each relaxed its ends and its elastic band, unless a member's note says otherwise. The other hybrids are single points on HSE06's path, and the other functionals on r²SCAN's. Each member has its own lowest route, so the partner atoms can differ, as well as what the series changes. A route has a start and an end. Each is this route's own local minimum, with the reactants or the products side by side, and their lowest form can lie well under it. A site alone was relaxed once from the clean stack's structure, with no search for lower forms. Against 10 measured activation energies of H₂'s reaction with dangling bonds and of the H's loss, with zero-point terms, HSE06 was 0.35 eV off on average (16% of their size). That missed our marks, but beat predicting no change between like cases. The others' mean misses were: HISS 0.36 eV (17%), r²SCAN 0.39 eV (18%). At the Si and Ge of a channel, its barriers counted from H₂ in the gas were on average 0.33 eV too low (21%), and its energies to free an H atom 0.48 eV too high (18%). Some of the measured barriers count from H₂ dissolved in the oxide, which could move that first error by 0.1 eV (6%) either way. Those are all in Si, SiGe, SiC or SiO₂, and no other material's, passivant's or step's energy was checked."}], "members": [{"member": "H that leaves", "note": "The step is H in the O vacancy → the vacancy + H on a nearby anion, in a cell of charge +1.", "HSE06": 0.28, "HISS": 0.31, "r²SCAN": 0.3}, {"member": "H₂", "note": "The step is the O vacancy + H₂ → 2 H on its cations. In HSE06 the program warned that an end may lie above its minimum, which would make the barrier from it too low. In HSE06 the path from the start has to climb at least 0.50 eV out of a well past the top, which is more than its barrier. So no rate is given that way. In HSE06 the path passes a well of at least 0.50 eV, so it is more than one step, and only one of its tops was climbed. In HSE06 the path dips at least 0.13 eV under its end on that side of the top, so the barrier from that dip is higher.", "HSE06": 2.75, "HISS": 3.03, "r²SCAN": 2.63, "r²SCAN+rVV10": 2.63, "RPBE": 2.42}, {"member": "a proton that strips its H", "note": "The step is H in the O vacancy + H on a nearby anion → the vacancy + H₂, in a cell of charge +2.", "HSE06": 0.24, "HISS": 0.28, "r²SCAN": 0.24}], "agreement": {"margin": 0.05, "all methods": {"on_each_member's_sign": {"agree": 3, "disagree": 0}, "on_each_pair's_order": {"agree": 2, "disagree": 0, "too_close_to_tell": 1}}, "HISS against HSE06": {"on_each_member's_sign": {"agree": 3, "disagree": 0}, "on_each_pair's_order": {"agree": 2, "disagree": 0, "too_close_to_tell": 1}, "mean_difference": 0.117, "mean_absolute_difference_as_percent_of_the_mean_size": 10.7, "mean_absolute_difference_in_changes_between_members_as_percent_of_their_mean_size": 10.0}, "r²SCAN against HSE06": {"on_each_member's_sign": {"agree": 3, "disagree": 0}, "on_each_pair's_order": {"agree": 2, "disagree": 0, "too_close_to_tell": 1}, "mean_difference": -0.0333, "mean_absolute_difference_as_percent_of_the_mean_size": 4.3, "mean_absolute_difference_in_changes_between_members_as_percent_of_their_mean_size": 5.6}}}, {"quantity": "the reaction energy, in eV", "methods_and_checks": [{"for": ["H that leaves", "a proton that strips its H"], "about": "Plane-wave PAW DFT, with waves that fade out about a cutoff of 510 eV and end at 561, the one k-point (¼, ¼, ¼) and 0.01 eV of Gaussian smearing. A learned potential proposed each route, and r²SCAN and HSE06 each relaxed its ends and its elastic band, unless a member's note says otherwise. The other hybrids are single points on HSE06's path, and the other functionals on r²SCAN's. Each member has its own lowest route, so the partner atoms can differ, as well as what the series changes. A route has a start and an end. Each is this route's own local minimum, with the reactants or the products side by side, and their lowest form can lie well under it. Against 10 measured activation energies of H₂'s reaction with dangling bonds and of the H's loss, with zero-point terms, HSE06 was 0.35 eV off on average (16% of their size). That missed our marks, but beat predicting no change between like cases. The others' mean misses were: HISS 0.36 eV (17%), r²SCAN 0.39 eV (18%). At the Si and Ge of a channel, its barriers counted from H₂ in the gas were on average 0.33 eV too low (21%), and its energies to free an H atom 0.48 eV too high (18%). Some of the measured barriers count from H₂ dissolved in the oxide, which could move that first error by 0.1 eV (6%) either way. Those are all in Si, SiGe, SiC or SiO₂, and no other material's, passivant's or step's energy was checked."}, {"for": ["H₂"], "about": "Plane-wave PAW DFT, with waves that fade out about a cutoff of 510 eV and end at 561, the one k-point (¼, ¼, ¼) and 0.01 eV of Gaussian smearing. A learned potential proposed each route, and r²SCAN and HSE06 each relaxed its ends and its elastic band, unless a member's note says otherwise. The other hybrids are single points on HSE06's path, and the other functionals on r²SCAN's. Each member has its own lowest route, so the partner atoms can differ, as well as what the series changes. A route has a start and an end. Each is this route's own local minimum, with the reactants or the products side by side, and their lowest form can lie well under it. A site alone was relaxed once from the clean stack's structure, with no search for lower forms. Against 10 measured activation energies of H₂'s reaction with dangling bonds and of the H's loss, with zero-point terms, HSE06 was 0.35 eV off on average (16% of their size). That missed our marks, but beat predicting no change between like cases. The others' mean misses were: HISS 0.36 eV (17%), r²SCAN 0.39 eV (18%). At the Si and Ge of a channel, its barriers counted from H₂ in the gas were on average 0.33 eV too low (21%), and its energies to free an H atom 0.48 eV too high (18%). Some of the measured barriers count from H₂ dissolved in the oxide, which could move that first error by 0.1 eV (6%) either way. Those are all in Si, SiGe, SiC or SiO₂, and no other material's, passivant's or step's energy was checked."}], "members": [{"member": "H that leaves", "note": "The step is H in the O vacancy → the vacancy + H on a nearby anion, in a cell of charge +1.", "HSE06": 2.81, "HISS": 3.03, "r²SCAN": 2.91}, {"member": "H₂", "note": "The step is the O vacancy + H₂ → 2 H on its cations. In HSE06 the program warned that an end may lie above its minimum, which would make the barrier from it too low. In HSE06 the path from the start has to climb at least 0.50 eV out of a well past the top, which is more than its barrier. So no rate is given that way. In HSE06 the path passes a well of at least 0.50 eV, so it is more than one step, and only one of its tops was climbed. In HSE06 the path dips at least 0.13 eV under its end on that side of the top, so the barrier from that dip is higher.", "HSE06": -2.55, "HISS": -2.81, "r²SCAN": -2.51, "r²SCAN+rVV10": -2.5, "RPBE": -2.24}, {"member": "a proton that strips its H", "note": "The step is H in the O vacancy + H on a nearby anion → the vacancy + H₂, in a cell of charge +2.", "HSE06": 1.02, "HISS": 1.14, "r²SCAN": 0.9}], "agreement": {"margin": 0.05, "all methods": {"on_each_member's_sign": {"agree": 3, "disagree": 0}, "on_each_pair's_order": {"agree": 3, "disagree": 0}}, "HISS against HSE06": {"on_each_member's_sign": {"agree": 3, "disagree": 0}, "on_each_pair's_order": {"agree": 3, "disagree": 0}, "mean_difference": 0.0267, "mean_absolute_difference_as_percent_of_the_mean_size": 9.4, "mean_absolute_difference_in_changes_between_members_as_percent_of_their_mean_size": 9.0}, "r²SCAN against HSE06": {"on_each_member's_sign": {"agree": 3, "disagree": 0}, "on_each_pair's_order": {"agree": 3, "disagree": 0}, "mean_difference": 0.00667, "mean_absolute_difference_as_percent_of_the_mean_size": 4.1, "mean_absolute_difference_in_changes_between_members_as_percent_of_their_mean_size": 4.1}}}]}